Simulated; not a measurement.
{"formula": "C11H18Cl2N4OZn", "space_group": "P-1", "property": "effective masses", "method": {"name": "r²SCAN+rVV10 without spin–orbit coupling or phonons, as the bare bands' conductivity masses, averaged over each edge's carriers at 300 K", "program": "The DFT code and BoltzTraP2 26.3.1"}, "notes": ["A carrier's mass is the harmonic mean over directions.", "The distance to the next band is the least at one k-point, among the states within 0.1 eV of the edge.", "A density-of-states mass gives the effective density of states at 300 K, and can lie under the conductivity mass where a band isn't parabolic.", "Values are capped at 50 mₑ. A heavier mass is only rough, and the interpolation's noise can make it far too light.", "Coordinates of k are in the reciprocal axes of the conventional cell.", "The remaining notes are on the crystal's structure and ground state.", "In a crystal of molecules, the gap in r²SCAN+rVV10 was typically 35 to 45% narrower than by G₀W₀ in our tests."], "structure": {"cell": {"a": 8.431, "b": 9.374, "c": 9.487, "alpha": 84.89, "beta": 80.39, "gamma": 72.82}, "sites": [["N", "2i", 0.0508, 0.1626, 0.3526], ["N", "2i", 0.1113, 0.8142, 0.6629], ["N", "2i", 0.2746, 0.3691, 0.197], ["N", "2i", 0.4274, 0.3923, 0.1736], ["H", "2i", 0.0513, 0.5581, 0.7973], ["H", "2i", 0.0567, 0.5128, 0.6192], ["H", "2i", 0.0894, 0.3703, 0.7566], ["H", "2i", 0.0651, 0.8176, 0.22], ["H", "2i", 0.1459, 0.8243, 0.7592], ["H", "2i", 0.1597, 0.8206, 0.9743], ["H", "2i", 0.2044, 0.1248, 0.6594], ["H", "2i", 0.2461, 0.2642, 0.5339], ["H", "2i", 0.2634, 0.8302, 0.2402], ["H", "2i", 0.3146, 0.0762, 0.4865], ["H", "2i", 0.2782, 0.9188, 0.9181], ["H", "2i", 0.3308, 0.4797, 0.9019], ["H", "2i", 0.3763, 0.4283, 0.7219], ["H", "2i", 0.4297, 0.8135, 0.6091], ["H", "2i", 0.4466, 0.8, 0.422], ["H", "2i", 0.4621, 0.6381, 0.5365], ["H", "2i", 0.4547, 0.297, 0.8561], ["H", "2i", 0.467, 0.6909, 0.8624], ["Zn", "2i", 0.2319, 0.1708, 0.1878], ["C", "2i", 0.0182, 0.4844, 0.7318], ["C", "2i", 0.0516, 0.1773, 0.4921], ["C", "2i", 0.1131, 0.7898, 0.4343], ["C", "2i", 0.1645, 0.4997, 0.2365], ["C", "2i", 0.172, 0.7679, 0.2775], ["C", "2i", 0.2137, 0.7855, 0.5379], ["C", "2i", 0.2123, 0.1592, 0.5462], ["C", "2i", 0.2493, 0.6079, 0.2385], ["C", "2i", 0.3979, 0.7578, 0.526], ["C", "2i", 0.4183, 0.5343, 0.1965], ["C", "2i", 0.428, 0.415, 0.8223], ["O", "2i", 0.2624, 0.8213, 0.91], ["Cl", "2i", 0.1124, 0.1726, -0.0083], ["Cl", "2i", 0.475, 0.0001, 0.2056]], "relaxed_in": "r²SCAN+rVV10", "starting_structure": "a measured one from the Crystallography Open Database"}, "values": {"electron_mass_mₑ": 5.6, "electron_masses_by_direction_mₑ": {"at 7° from a": 2.5, "at 15° from c": 12, "at 14° from the normal to the ac plane": 22}, "electron_density_of_states_mass_mₑ": 6.4, "effective_density_of_conduction_states_at_300_K_per_cm3": 4.1e+20, "conduction_bottom_at": "zone-boundary point k = (0.5, 0, 0)", "distance_to_the_next_conduction_band_eV": 0.01, "hole_mass_mₑ": 18, "hole_masses_by_direction_mₑ": {"at 9° from [1−10]": 9.1, "at 15° from [110]": 20, "normal to the ab plane": "over 50"}, "hole_density_of_states_mass_mₑ": 10, "effective_density_of_valence_states_at_300_K_per_cm3": 7.9e+20, "valence_top_at": "zone-boundary point k = (0.5, 0, 0)", "distance_to_the_next_valence_band_eV": 0.06}, "ground_state": {"method": "r²SCAN+rVV10", "program": "dft", "energy_above_hull_meV_per_atom": 139, "magnetic_order": "none"}, "notes_on_the_results": {"notes": ["Holes, whose edge lies at the zone-boundary point k = (0.5, 0, 0): 9.06 mₑ at 9° from [1−10], 20.3 at 15° from [110] and 210 normal to the ab plane, with a harmonic mean of 18.3. Their density-of-states mass, with all bands and valleys, is 10.0 mₑ. At the edge's own wavevector, the next band lies 0.16 eV lower. Among the states within 0.1 eV of the edge, that vertical distance falls to about 0.06 eV."], "on_the_method": {"known_error": "We have no test on crystals of molecules or on bands as narrow as its electrons' and holes', whose masses depend strongly on the functional, and whose real carriers often hop as small polarons."}}, "run_times": {"this_property": ["r²SCAN+rVV10 single point with band energies, 6 runs (74 atoms, 18 k-points): from 27 s (bands at 2 k-points) to 1.9 min (bands at 320 k-points) on 16 vCPUs (Intel Xeon), summing to 6.8 min.", "BoltzTraP2, band interpolation and Boltzmann transport (74 atoms, 8 bands, 379 irreducible k-points): 4 s on 4 vCPUs (Intel Xeon).", "Together these used 1.8 vCPU-hours."]}}